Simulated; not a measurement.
{"formula": "Dy2NiMnO6", "space_group": "P2_1/c", "property": "band gap and magnetic moments under pressure", "method": {"name": "r²SCAN+U (U = 2.4 eV on Ni and 1.7 eV on Mn), from cells of slightly less and more volume with the shape and atoms relaxed, at 0 K", "program": "our DFT code", "known_error": "In our tests of r²SCAN on nine mostly stiff crystals without moments, the gap's dE/d ln V was on average 1.0 eV from the measured one and its dE/dP 7 meV per GPa, though a soft crystal's error per GPa can be many times that, and those tests say nothing of a magnet's slopes; none of those tests used our PAW files with 4f in the core."}, "notes": ["With 4f held in the core, the band edges are those of the other electrons, and the real crystal may have a 4f level between them.", "The remaining notes are on the crystal's structure and ground state.", "Dy is calculated as trivalent, with its 4f electrons held in the core, so their moment and levels are left out. Its PAW file is pslibrary's, regenerated with an added f projector that was set by agreement with VASP.", "In our tests on oxides, the gap in r²SCAN with a U missed measured ones by 0.5 eV on average, and was about as often too wide as too narrow.", "r²SCAN+U can choose the wrong magnetic order, or give one to a crystal that really has none."], "caution": "Some of these results are doubtful; see the notes after them.", "structure": {"cell": {"a": 5.211, "b": 5.541, "c": 9.083, "beta": 124.54}, "sites": [["Dy", "4e", 0.2296, 0.0717, 0.749], ["Ni", "2a", 0, 0, 0], ["Mn", "2d", 0.5, 0, 0.5], ["O", "4e", 0.1512, 0.1872, 0.4487], ["O", "4e", 0.2614, 0.7082, 0.444], ["O", "4e", 0.364, 0.0342, 0.2581]], "relaxed_in": "r²SCAN+U (U = 2.4 eV on Ni and 1.7 eV on Mn)", "starting_structure": "a calculated one from the Open Quantum Materials Database"}, "values": {"gap_slope_with_pressure_meV_per_GPa": 7.7, "gap_slope_with_log_volume_eV": -1.53, "least_direct_gap_slope_with_log_volume_eV": null, "log_moment_slope_with_log_volume": 0.23, "hydrostatic_bulk_modulus_GPa": 198}, "ground_state": {"method": "r²SCAN+U", "program": "our DFT code", "energy_above_hull_meV_per_atom": 0, "band_gap_eV": 2.11, "magnetic_order_without_4f_moments": "ferromagnetic"}, "notes_on_the_results": {"notes": ["With 2% less and more volume (steps of 0.02 in ln V), and the shape and atoms relaxed, in the same magnetic order, the pressure changes by +4.14 and −3.78 GPa, which is a bulk modulus of 198 GPa. Each 1% of volume changes a by 0.36%, b by 0.30% and c by 0.36%, and the angles too.", "The r²SCAN+U gap changes by +29 meV when squeezed and by −32 meV when stretched, so dE/d ln V is −1.53 eV and dE/dP is 7.7 meV per GPa.", "The least direct gap changes by +50 meV when squeezed and by −64 meV when stretched. Those make no single slope. The squeezed side alone gives a dE/d ln V of −2.50 eV and the stretched side −3.22, and neither counts as a result.", "The integral of the spin density's size, which is 0.53 μB per atom, changes by −0.44% when squeezed and by +0.48% when stretched, so d ln m/d ln V is 0.23. The net moment doesn't change."]}, "run_times": {"this_property": ["Our DFT code, r²SCAN+U relaxation in a fixed cell, 9 runs (20 atoms, 200 k-points, spin-polarised): from 29 s (2 steps) to 70 s (4 steps) on 16 vCPUs (AMD EPYC), summing to 6.9 min.", "Our DFT code, r²SCAN+U single point with band energies, 3 runs (20 atoms, 200 k-points, spin-polarised): from 21 s (bands at 56 k-points) to 33 s (bands at 71 k-points) on 16 vCPUs (AMD EPYC), summing to 79 s.", "Together these used 2.2 vCPU-hours."]}}